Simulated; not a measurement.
{"formula": "C2H9GaN2", "space_group": "Cc", "property": "band gap under pressure", "method": {"name": "r²SCAN+rVV10, from cells of slightly less and more volume with the shape and atoms relaxed, at 0 K", "program": "dft", "known_error": "In our tests of r²SCAN on nine mostly stiff crystals without moments, the gap's dE/d ln V was on average 1.0 eV from the measured one and its dE/dP 7 meV per GPa, though a soft crystal's error per GPa can be many times that."}, "notes": ["Its molecules, chains or layers are only weakly bound to one another, so the modulus, and any slope per GPa, is rough.", "The remaining notes are on the crystal's structure and ground state.", "In a crystal of molecules, the gap in r²SCAN+rVV10 was typically 35 to 45% narrower than by G₀W₀ in our tests."], "caution": "Some of these results are doubtful; see the notes after them.", "values": {"gap_slope_with_pressure_meV_per_GPa": -30.2, "gap_slope_with_log_volume_eV": 0.26, "least_direct_gap_slope_with_log_volume_eV": 0.2, "hydrostatic_bulk_modulus_GPa": 8.7}, "structure": {"cell": {"a": 6.629, "b": 19.322, "c": 7.83, "beta": 94.22}, "sites": [["N", "4a", 0, 0.0183, 0], ["N", "4a", 0.0467, 0.0398, 0.3926], ["N", "4a", 0.1616, 0.174, 0.4826], ["N", "4a", 0.1937, 0.2295, 0.3644], ["H", "4a", 0.032, 0.0238, 0.2661], ["H", "4a", 0.077, 0.3277, 0.3046], ["H", "4a", 0.0747, 0.3059, 0.5261], ["H", "4a", 0.103, 0.119, 0.0499], ["H", "4a", 0.1126, 0.093, 0.8315], ["H", "4a", 0.1832, 0.193, 0.6054], ["H", "4a", 0.1906, 0.4959, 0.9957], ["H", "4a", 0.2911, 0.06, 0.9928], ["H", "4a", 0.2564, 0.4168, 0.5393], ["H", "4a", 0.2567, 0.4489, 0.3254], ["H", "4a", 0.2747, 0.3766, 0.0914], ["H", "4a", 0.3074, 0.3437, 0.7547], ["H", "4a", 0.393, 0.0592, 0.6348], ["H", "4a", 0.4213, 0.2974, 0.3054], ["H", "4a", 0.398, 0.2329, 0.8723], ["H", "4a", 0.4429, 0.0889, 0.2969], ["H", "4a", 0.4388, 0.2709, 0.5242], ["H", "4a", 0.5048, 0.2123, 0.3606], ["Ga", "4a", 0.315, 0.085, 0.4542], ["Ga", "4a", 0.3939, 0.3731, 0.9288], ["C", "4a", 0.0534, 0.2857, 0.3942], ["C", "4a", 0.1339, 0.0758, 0.9658], ["C", "4a", 0.2889, 0.4618, 0.4616], ["C", "4a", 0.4017, 0.2538, 0.3911]], "relaxed_in": "r²SCAN+rVV10", "starting_structure": "a measured one from the Crystallography Open Database"}, "ground_state": {"method": "r²SCAN+rVV10", "program": "dft", "energy_above_hull_meV_per_atom": 270, "band_gap_eV": 4.25, "magnetic_order": "none"}, "notes_on_the_results": {"notes": ["With 2% less and more volume (steps of 0.02 in ln V), and the shape and atoms relaxed, the pressure changes by +0.19 and −0.16 GPa, which is a bulk modulus of 8.7 GPa. Each 1% of volume changes a by 0.44%, b by 0.19% and c by 0.38%, and the angles too.", "The r²SCAN+rVV10 gap changes by −6 meV when squeezed and by +5 meV when stretched, so dE/d ln V is 0.26 eV and dE/dP is −30.2 meV per GPa.", "The least direct gap changes by −4 meV when squeezed and by +4 meV when stretched, so its dE/d ln V is 0.20 eV and its dE/dP is −23.1 meV per GPa.", "A slope of under 1 eV in the volume is within the method's error, so even its sign is unsure.", "The remaining notes are on the crystal's structure and ground state.", "Its volume ends 8% smaller than in the measured structure from which it began. The calculation leaves out thermal and zero-point expansion."]}, "run_times": {"this_property": ["r²SCAN+rVV10 relaxation in a fixed cell, 9 runs (56 atoms, 80 k-points): from 25 s (1 step) to 2.2 min (7 steps) on 16 vCPUs, summing to 10 min.", "r²SCAN+rVV10 single point with band energies, 3 runs (56 atoms, 24 k-points): from 10 s (bands at 30 k-points) to 34 s (bands at 55 k-points) on 16 vCPUs, summing to 61 s.", "Together these used 3.1 vCPU-hours."]}}